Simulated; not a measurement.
{"formula": "ErMnO3", "space_group": "Pnma", "property": "Bader charges", "method": {"name": "r²SCAN+U (U = 1.7 eV on Mn), with Bader's analysis of the density", "program": "our DFT code", "known_error": "In our tests on ten compounds of lanthanides with 4f in the core, our DFT code's charge on the lanthanide was 0.03 to 0.08 e higher than VASP's, and no other element's differed by more."}, "notes": ["A Bader charge is not an oxidation state: in a salt it's usually smaller, and in an alloy it also counts how the atoms share the space.", "Our own script averages the atoms' charges, and gives any maximum of the density on a bond between two like atoms of a non-metal or metalloid to those atoms.", "The remaining notes are on the crystal's structure and ground state.", "A real form can lie above another if it is made at high pressure or temperature. DFT can also misrank two forms, as r²SCAN puts rutile above anatase, and hcp Co above bcc.", "Er is calculated as trivalent, with its 4f electrons held in the core, so their moment and levels are left out. Its PAW file is pslibrary's, regenerated with an added f projector that was set by agreement with VASP.", "In our tests on oxides, the gap in r²SCAN with a U missed measured ones by 0.5 eV on average, and was about as often too wide as too narrow.", "r²SCAN+U can choose the wrong magnetic order, or give one to a crystal that really has none."], "values": {"mean_charges_e": {"Er": 2.2, "Mn": 1.8, "O": -1.33}, "mean_basin_volumes_Å3": {"Er": 12.2, "Mn": 7.6, "O": 11.9}}, "structure": {"cell": {"a": 5.8, "b": 7.338, "c": 5.226}, "sites": [["Er", "4c", 0.0853, 0.25, 0.4809], ["Mn", "4a", 0, 0, 0], ["O", "4c", 0.4568, 0.25, 0.6209], ["O", "8d", 0.1719, 0.5568, 0.699]], "relaxed_in": "r²SCAN+U (U = 1.7 eV on Mn)", "starting_structure": "a calculated one from the Materials Project"}, "ground_state": {"method": "r²SCAN+U", "program": "our DFT code", "energy_above_hull_meV_per_atom": 21, "magnetic_order_without_4f_moments": "ferromagnetic"}, "notes_on_the_results": {"notes": ["The remaining notes are on the crystal's structure and ground state.", "The crystal lies 21 meV per atom above another structure of this formula, a measured one (COD 2200261) in space group P6_3cm.", "The gap depends on the magnetic order: on the k-points of the final runs in r²SCAN+U, an order with opposed spins at +3.9 meV per Mn has a gap about 0.8 eV wider than the given order's."]}, "run_times": {"this_property": ["Our DFT code, r²SCAN+U single point with Bader charges (20 atoms, 192 k-points, spin-polarised): 36 s on 16 vCPUs (AMD EPYC)."]}}